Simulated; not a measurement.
{"formula": "In3CrF6", "space_group": "R-3", "property": "refractive index and optical absorption", "method": {"name": "r²SCAN+U by independent particles, moved to HSE06's gap, without excitons, local fields, phonons or spin–orbit coupling", "program": "dft", "known_error": "We have no test on magnets, and in our tests on 54 other crystals with direct gaps over 1.2 eV, it missed the refractive index measured below the gap by 3% on average."}, "notes": ["In a magnet one shift for all transitions is crude, and those within an ion's own shell, which colour many such crystals, are missing.", "Spin–orbit coupling, which is left out, may change the gap and this spectrum.", "The onsets share the error of HSE06's gap. In our tests on 44 magnetic insulators of 3d metals, HSE06 missed the measured gap, mostly an edge of absorption, by 0.7 eV on average, and was usually too wide.", "The remaining notes are on the crystal's structure and ground state.", "In our tests on five chlorides and bromides, the gap in r²SCAN with a U was up to 1.5 eV too narrow. We have tested no fluoride, whose gap may be several eV too narrow.", "r²SCAN+U can choose the wrong magnetic order, or give one to a crystal that really has none."], "caution": "The crystal's structure or ground state is in some doubt; see the notes after the results.", "values": {"refractive_index_at_long_wavelengths": 2.3, "electronic_permittivity": 5.31, "refractive_index_at_589_nm": 2.75, "refractive_index_at_589_nm_by_polarisation": {"across c": 2.88, "along c": 2.47}, "birefringence_at_long_wavelengths": 0.215, "birefringence_at_589_nm": 0.412, "abbe_number": null, "onset_of_direct_absorption_at_1_per_μm_eV": 2.14, "onset_above_band_gap_eV": 0.03, "onset_of_direct_absorption_at_10_per_μm_eV": 2.52, "direct_absorption_at_589_nm_per_μm": 0, "efficiency_of_an_ideal_solar_cell_0.5_μm_thick_by_direct_absorption_percent": 19.3}, "structure": {"cell": {"a": 8.914, "c": 14.353}, "sites": [["In", "18f", 0.0294, 0.2395, 0.2502], ["Cr", "3a", 0, 0, 0], ["Cr", "3b", 0, 0, 0.5], ["F", "18f", 0.0898, 0.2071, 0.5738], ["F", "18f", 0.0991, 0.8951, 0.9223]], "relaxed_in": "r²SCAN+U (U = 1 eV on Cr)", "starting_structure": "a calculated one from the Alexandria database"}, "ground_state": {"method": "r²SCAN+U", "program": "dft", "energy_above_hull_meV_per_atom": 20, "magnetic_order": "ferromagnetic", "kind_of_order_is_decided_in_this_method": false}, "notes_on_the_results": {"notes": ["Every transition is moved up by 0.60 eV, which makes the least direct gap 2.13 eV, as in HSE06. That is also its band gap, to within 0.02 eV.", "The transition across r²SCAN+U's least direct gap, at Γ, is allowed: its Kane energy 2|p|²/m is 1.58 eV, as a mean over polarisations (1.7 across c and 1.4 along c). Several states lie at each end, and the Kane energy is summed over those at one end.", "Up to 9 eV, the mean ε₂, smoothed, has a peak of 7.8 at 3.2 eV.", "The mean index rises by 0.3963 from 656 to 486 nm, for an Abbe number of 4.4, which doesn't count, since the crystal absorbs at or near those wavelengths.", "Sunlight (AM1.5G) offers 12.2 mA/cm² above the band gap of 2.11 eV, of which a film 500 nm thick on a mirror, with no reflection at its front, absorbs 11.5. With only the radiative loss of a perfect absorber with that gap, a film's efficiency would be 19.3%.", "The remaining notes are on the crystal's structure and ground state.", "The magnetic order is undecided, since the lowest states are too close to rank with confidence.", "The gap depends on the order: in r²SCAN+U and on the same k-points, another state, with opposed spins and no net moment, has a gap that is 0.18 eV wider."]}, "run_times": {"this_property": ["HSE06 single point with band energies (20 atoms, 3×3×3 k-mesh, bands at 5 k-points, spin-polarised): 79 s on 16 vCPUs (AMD EPYC).", "r²SCAN+U single point with independent-particle optics, 2 runs (20 atoms, 6×6×6 k-mesh, spin-polarised): 54 s (1 k-point for the optics, 41 empty bands) and 13 min (77 empty bands) on 16 vCPUs (AMD EPYC).", "Together these used 4.0 vCPU-hours."]}}